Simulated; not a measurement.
{"formula": "AgAlO2", "space_group": "R-3m", "property": "shifts of the vibrations at Γ with pressure", "method": {"name": "harmonic modes at Γ, from force constants by perturbation theory in r²SCAN, in cells with 2% less and more volume, with the shape and atoms relaxed", "program": "The DFT code, with our own scripts for the modes and their slopes", "known_error": "In our tests on 14 insulators without moments, half of 62 measured slopes, all under 10 cm⁻¹ per GPa, were met within 0.4, and nine in ten within 1.1."}, "notes": ["A Grüneisen parameter is −d ln ν/d ln V, and a slope is that times the frequency over the bulk modulus, both at zero pressure and 0 K.", "In our tests, two codes' Grüneisen parameters differed by up to 0.15 for lines above 170 cm⁻¹, and mostly by up to 0.4 for those from 90 to 150, and none under 90 was compared. For a line near 90 cm⁻¹ that pressure softens fast, they were −5.9 and −4.4.", "Polar modes are taken at their transverse frequencies.", "The remaining notes are on the crystal's structure and ground state.", "r²SCAN puts Cu's and Ag's filled d levels too high, so such a compound's gap is typically 0.8 to 1.5 eV too narrow, and can close."], "structure": {"cell": {"a": 2.88, "c": 18.39}, "sites": [["Ag", "3a", 0, 0, 0], ["Al", "3b", 0, 0, 0.5], ["O", "6c", 0, 0, 0.1148]], "relaxed_in": "r²SCAN", "starting_structure": "a calculated one from the Materials Cloud three-dimensional crystals database, as copied in the data set Massive Atomic Diversity"}, "values": {"highest_mode_slope_cm-1_per_GPa": 4.9, "highest_mode_gruneisen_parameter": 1.18, "least_gruneisen_parameter_of_modes_from_50_cm-1": -1.2, "modes": [{"frequency_cm-1": 96, "symmetry": "Eu", "allowed_in": "infrared", "gruneisen_parameter": -1.2, "slope_cm-1_per_GPa": -0.7, "kinetic_energy_and_motion": "Ag 35%, Al 32%, O 32%"}, {"frequency_cm-1": 374, "symmetry": "A2u", "allowed_in": "infrared", "gruneisen_parameter": 1.77, "slope_cm-1_per_GPa": 3.9, "kinetic_energy_and_motion": "Al 36%, Ag 35%, O 29%"}, {"frequency_cm-1": 414, "symmetry": "Eg", "allowed_in": "Raman", "gruneisen_parameter": 1.16, "slope_cm-1_per_GPa": 2.8, "kinetic_energy_and_motion": "O 100%"}, {"frequency_cm-1": 481, "symmetry": "Eu", "allowed_in": "infrared", "gruneisen_parameter": 1.88, "slope_cm-1_per_GPa": 5.3, "kinetic_energy_and_motion": "Al 51%, O 49%; stretches Al–O"}, {"frequency_cm-1": 655, "symmetry": "A2u", "allowed_in": "infrared", "gruneisen_parameter": 1.18, "slope_cm-1_per_GPa": 4.5, "kinetic_energy_and_motion": "O 52%, Al 48%; stretches Al–O"}, {"frequency_cm-1": 712, "symmetry": "A1g", "allowed_in": "Raman", "gruneisen_parameter": 1.18, "slope_cm-1_per_GPa": 4.9, "kinetic_energy_and_motion": "O 100%"}], "bulk_modulus_GPa": 172, "percent_change_of_axes_for_1_percent_of_volume": {"a": 0.38, "c": 0.24}}, "ground_state": {"method": "r²SCAN", "program": "dft", "energy_above_hull_meV_per_atom": 0, "magnetic_order": "none"}, "notes_on_the_results": {"notes": ["A separate calculation of its harmonic spectrum, by frozen waves, found no imaginary mode at its own wavevectors."]}, "run_times": {"this_property": ["r²SCAN relaxation in a fixed cell, 5 runs (4 atoms, 1,024 k-points): from 4 s (1 step) to 7 s (3 steps) on 4 vCPUs (AMD EPYC), summing to 25 s.", "r²SCAN DFPT Γ-point phonons with their ground state, 3 runs (4 atoms, 256 k-points): 93 to 94 s each on 4 vCPUs (Intel Xeon), summing to 4.7 min.", "Together these used 20 vCPU-minutes."]}}